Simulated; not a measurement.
{"formula": "PtAu7Zn4", "space_group": "P-1", "property": "orbital make-up of the electronic states", "method": {"name": "r²SCAN, with Löwdin's projections of the states", "program": "our DFT code", "known_error": "In our tests on 61 crystals, our DFT code and VASP agreed within 0.05 eV on a centre and 1 point on a share nine times in ten, but another choice of orbitals often changes a share by 10 to 60% of itself, and typically moves a centre by 0.1 eV, or by 0.3 for an early metal's d and 0.7 for a metal's p."}, "notes": ["Our DFT code projects the states on free atoms' orbitals, made orthogonal by Löwdin's method, and our own script averages over energy, so counts and shares are approximate.", "A shell's centre is the mean energy of the middle 80% of its filled states, over all its element's atoms, and its marks are the means around their 10% and 90% points. Its count includes its share of the bonds, so a formally empty shell has one too.", "In our tests against measurement (in arXiv:1505.05245 and arXiv:2007.11150), r²SCAN put the d states of Zn and Cd 1.6 to 3.2 eV too high.", "Energies are from the Fermi level, and states are counted down to −12 eV, or −17 for Zn 3d. A shell may have gaps between its marks, so its centre is a mean and needn't be a level. Weight in a distant band can pull a mark far out, and the centre too.", "Densities of states are of both spins, and are converged to about 5%, except beside narrow peaks and in dips. Those at the Fermi level are averaged over about 0.1 eV, so beside a steep edge they take in its tail.", "These states are calculated without spin–orbit coupling, which would split Au 5d and Pt 5d."], "caution": "Some of these results are doubtful; see the notes after them.", "structure": {"cell": {"a": 5.475, "b": 6.387, "c": 6.88, "alpha": 115.07, "beta": 95.96, "gamma": 104.07}, "sites": [["Pt", "1a", 0, 0, 0], ["Au", "1d", 0.5, 0, 0], ["Au", "2i", 0.121, 0.3042, 0.4606], ["Au", "2i", 0.267, 0.87, 0.3128], ["Au", "2i", 0.4202, 0.4532, 0.1948], ["Zn", "2i", 0.0961, 0.5892, 0.8534], ["Zn", "2i", 0.247, 0.1346, 0.7407]], "relaxed_in": "r²SCAN", "starting_structure": "a calculated one from the Alexandria database"}, "values": {"filled_shells": {"Pt 5d": {"electrons_per_atom": 9.3, "centre_eV": -3.28, "lower_mark_eV": -6.3, "upper_mark_eV": -1.6}, "Au 5d": {"electrons_per_atom": 9.8, "centre_eV": -4.61, "lower_mark_eV": -6.5, "upper_mark_eV": -2.9}, "Zn 3d": {"electrons_per_atom": 10.0, "centre_eV": -7.67, "lower_mark_eV": -8.0, "upper_mark_eV": -6.5}}, "states_at_the_fermi_level_per_eV_per_atom": 0.3, "mean_states_per_eV_per_atom_in_ranges_from_the_fermi_level": {"−1.5 to 0 eV": 0.29, "−0.3 to 0 eV": 0.28, "0 to 0.3 eV": 0.3, "0 to 1.5 eV": 0.28}, "shares_at_the_fermi_level_percent": {"Au 5d": 17, "Pt 5d": 7, "Zn 3d": 1, "the rest": 75}, "states_at_the_fermi_level_per_eV_per_atom_of_its_element": {"Pt 5d": 0.25, "Au 5d": 0.087, "Zn 3d": 0.005}}, "ground_state": {"method": "r²SCAN", "program": "our DFT code", "energy_above_hull_meV_per_atom": 59, "magnetic_order": "none"}, "notes_on_the_results": {"notes": ["Within 1.5 eV of the Fermi level the density of states, per eV and atom and averaged over about 0.1 eV, is highest (0.36) at the lower end of that range. Within 1.5 eV of the Fermi level it is lowest (0.24) at −0.40 eV.", "The rest of the states lies in shells that aren't named, such as most elements' outer s, or in no orbital, as between the atoms. At the Fermi level it is so large that the named shells are a poor description. Most metals' empty p shells aren't projected on, so their neighbours' counts and shares take in part of that weight."]}, "run_times": {"this_property": ["Our DFT code, r²SCAN single point with density of states (12 atoms, 294 k-points, 1,716-point k-mesh for the density of states): 2.2 min on 16 vCPUs (Intel Xeon)."]}}